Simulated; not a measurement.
{"formula": "MnV2(PO4)3", "space_group": "C2/c", "property": "orbital make-up of the electronic states", "method": {"name": "r²SCAN+U (U = 1.7 eV on Mn and 1 eV on V), with Löwdin's projections of the states", "program": "our DFT code", "known_error": "In our tests on eleven compounds of Cr to Ni, VASP's U, which acts on other orbitals than our DFT code's, gave the d states 1 to 9 points more of the valence edge, in one made the lowest empty state another band's, and moved the d states' centre up by up to 0.4 eV and the anion's p down by up to 0.6 in the five where those were compared, while another choice of orbitals often changes a share by 10 to 60% of itself."}, "notes": ["Our DFT code projects the states on free atoms' orbitals, made orthogonal by Löwdin's method, and our own script averages over energy, so counts and shares are approximate.", "A shell's centre is the mean energy of the middle 80% of its filled states, over all its element's atoms, and its marks are the means around their 10% and 90% points. Its count includes its share of the bonds, so a formally empty shell has one too.", "What a shell has below the lowest energy that is counted, as in the 2s bands of N, O and F, is left out, so its count can be short.", "Energies are from the Fermi level, and states are counted down to −12 eV. A shell may have gaps between its marks, so its centre is a mean and needn't be a level. Weight in a distant band can pull a mark far out, and the centre too.", "The U lowers the filled states of the shell that it acts on and raises the empty ones, so these figures depend on its size.", "Densities of states are of both spins, and are converged to about 5%, except beside narrow peaks and in dips. Those at the Fermi level are averaged over about 0.1 eV, so beside a steep edge they take in its tail.", "The rest of the states lies in shells that aren't named, such as most elements' outer s, or in no orbital, as between the atoms. Most metals' empty p shells aren't projected on, so their neighbours' counts and shares take in part of that weight.", "The remaining notes are on the crystal's structure and ground state.", "The crystal's structure is within 0.1 Å of space group R-3c.", "r²SCAN+U can choose the wrong magnetic order, or give one to a crystal that really has none.", "With a U, an order of the d orbitals can distort a crystal far more than it really does."], "caution": "The crystal's structure or ground state is in some doubt; see the notes after the results.", "values": {"filled_shells": {"Mn 3d": {"electrons_per_atom": 5.1, "centre_eV": -3.29, "lower_mark_eV": -5.7, "upper_mark_eV": -1.6}, "V 3d": {"electrons_per_atom": 3.0, "centre_eV": -3.56, "lower_mark_eV": -8.1, "upper_mark_eV": -0.3}, "P 3p": {"electrons_per_atom": 1.0, "centre_eV": -7.03, "lower_mark_eV": -8.2, "upper_mark_eV": -4.1}, "O 2p": {"electrons_per_atom": 5.0, "centre_eV": -4.82, "lower_mark_eV": -8.4, "upper_mark_eV": -2.4}}, "states_at_the_fermi_level_per_eV_per_atom": 0.16, "mean_states_per_eV_per_atom_in_ranges_from_the_fermi_level": {"−1.5 to 0 eV": 0.13, "−0.3 to 0 eV": 0.18, "0 to 0.3 eV": 0.19, "0 to 1.5 eV": 0.11}, "shares_at_the_fermi_level_percent": {"V 3d": 72, "O 2p": 24, "P 3p": 1, "the rest": 3}, "states_at_the_fermi_level_per_eV_per_atom_of_its_element": {"Mn 3d": 0.007, "V 3d": 1.04, "P 3p": 0.008, "O 2p": 0.058}}, "structure": {"cell": {"a": 14.715, "b": 8.558, "c": 8.496, "beta": 125.02}, "sites": [["Mn", "4c", 0.25, 0.25, 0], ["V", "8f", 0.1065, 0.2492, 0.1417], ["P", "4e", 0, 0.5404, 0.25], ["P", "8f", 0.1458, 0.1052, 0.5404], ["O", "8f", 0.035, 0.154, 0.5017], ["O", "8f", 0.0617, 0.4424, 0.1909], ["O", "8f", 0.0882, 0.3522, 0.9144], ["O", "8f", 0.1571, 0.1549, 0.3802], ["O", "8f", 0.161, 0.0736, 0.0565], ["O", "8f", 0.2358, 0.1795, 0.7354]], "relaxed_in": "r²SCAN+U (U = 1.7 eV on Mn and 1 eV on V)", "starting_structure": "a calculated one from the Materials Project"}, "ground_state": {"method": "r²SCAN+U", "program": "our DFT code", "energy_above_hull_meV_per_atom": 4, "magnetic_order": "ferrimagnetic", "kind_of_order_is_decided_in_this_method": false}, "notes_on_the_results": {"notes": ["Within 1.5 eV of the Fermi level the density of states, per eV and atom and averaged over about 0.1 eV, is highest (0.32) at the lower end of that range. Within 1.5 eV of the Fermi level it is lowest (0.000) at the upper end of that range.", "The remaining notes are on the crystal's structure and ground state.", "The crystal's relaxation began in space group R-3c with 36 atoms in the primitive cell, and didn't keep that symmetry.", "The magnetic order is undecided, since the lowest states are too close to rank with confidence.", "The electrons with a U may settle in several states, and this is the lowest that a search found in this cell.", "The ground state's Fermi level lies about 0.6 eV above a gap of about 0.4 eV, with 4 electrons between them for every 36 atoms, and about 0.2 eV below a gap of about 0.5 eV, with 2 holes between them for every 36 atoms.", "The crystal comes out as a metal with its U, which suits insulators: a U favours moments, and an order of charges or orbitals that would open a gap can be missed."]}, "run_times": {"this_property": ["Our DFT code, r²SCAN+U single point with density of states (36 atoms, 5×5×5 k-mesh, 10×10×10 k-mesh for the density of states, spin-polarised): 6.2 min on 16 vCPUs (AMD EPYC)."]}}